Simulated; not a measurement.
{"step": "CH2CNH* → CH2CN* + H*", "face": "Cu(111)", "about": "Part of a network of reactions for the thermal atomic layer deposition of Cu on itself. The slab was cut from the crystal at rev-vdW-DF2's lattice (a = 3.608 Å), and is 6.2 Å thick, with its lowest 50% of atoms held. In rev-vdW-DF2's tests of this slab with Cl, CO and an adatom, a finer k-mesh than the energies' moved an energy of adsorption by up to 0.02 eV (1.4%), a wider cell (where the site was the same) by 0.03 eV (2.2%), and more held layers by 0.04 eV (3.0%), where the percentages are of those energies' mean size.", "method": "Plane-wave PAW DFT in our DFT code. rev-vdW-DF2 made the structures and vibrations, from starts that learned potentials proposed, and r²SCAN+rVV10, optB88-vdW and RPBE are single points on those structures. optB88-vdW is close kin to rev-vdW-DF2, so their agreement shows little, and RPBE has no dispersion, so it binds large fragments too weakly. A star marks what is adsorbed. Each fragment is alone in its cell on a clean face, where a film that grows is crowded and rough. Energies are electronic, with no zero-point energy unless they say so. The slab is Cu64, with its lowest 32 atoms held, in a cell of 0.90 nm² by 25 Å, with a dipole correction. Its k-mesh is 2×2 shifted for structures and 4×4 shifted for energies, which are extrapolated from a Gaussian smearing of 0.2 eV. Each energy had a search for lower electronic states. rev-vdW-DF2's also tested for a magnet, and the other methods have spin only where it found one. Wavenumbers are with the slab held still, so by the reduced mass the stretch of a bond to one of its atoms is too low, by up to about half where that atom is much the lighter. Reactants and products are each at their lowest found, and apart, from runs that aren't among those timed here. Free molecules and solids were relaxed in rev-vdW-DF2 too, in cells and meshes of their own, and each method has one cutoff for them and the slab. Atoms count as bonded within 1.22 times the sum of their covalent radii plus 0.1 Å, and hollows of different stacking aren't told apart.", "search": "The learned potential PET-MAD began 18 scans and 40 guesses with the bonds half made, and refined the lowest, which it also tried at 24 other places. Another learned potential climbed from 32 copies of the lowest tops. DFT tried 2 of the lowest paths, and a lower one may exist. Moves between sites and conformers are taken to be faster than the step. One calculator jumped between all these structures, which is the likely cause of any warning on its trajectory's energy.", "known_errors": ["Against 15 barriers of small molecules on Ru, Rh, Ir and NiAl, derived from measurements (three are those of functionals that match molecular beams, one of them RPBE), the mean absolute error was 0.41 eV (46% of the mean size) in rev-vdW-DF2, 0.50 (55%) in r²SCAN+rVV10, 0.35 (39%) in optB88-vdW and 0.16 (18%) in RPBE. On average rev-vdW-DF2 put the 7 from the gas 0.56 eV (77%) too low, the 5 splittings on the surface 0.29 eV (31%) too low and the 3 recombinations 0.28 eV (22%) too high. In rev-vdW-DF2, 29 differences between them of over 0.2 eV (0.87 on average) were 58% off, and 86% had the right sign. So rev-vdW-DF2 missed our pass mark (0.2 eV and 25%, with differences under 50% off and 85% right in sign). RPBE met it. Trends between faces are barely tested. No measured case had a halogen, a precursor or a large ligand, or was on Mo or a silicide.", "A random 162 steps were searched again on PET-MAD alone, about three times as hard and from another seed. In rev-vdW-DF2 its top was over 0.1 eV lower (about 14% of a typical barrier) in 24, and that much higher in 11. Only 10 of the lower ones were converged saddles that lead to the products, and those were at most 0.5 eV lower.", "As a test of the program alone, VASP made r²SCAN+rVV10 single points on the same structures for 1099 steps of smaller fragments without spin. Its barriers differed from our DFT code's by a mean 0.004 eV (0.6% of their mean size), and by at most 0.03."], "outcome": "The top is a saddle that was converged on DFT's forces, with a negative curvature along its mode. DFT relaxations from its two sides gave the structures before and after it. Those could stop at 0.05 eV/Å, so either may be a shelf and no true minimum.", "top_above_the_reactants_eV": {"rev-vdW-DF2": 0.8, "r²SCAN+rVV10": 0.97, "optB88-vdW": 0.75, "RPBE": 0.52, "range": "0.45 eV, 59% of their mean size (0.22 eV without RPBE)"}, "top_above_the_free_molecule_eV": {"rev-vdW-DF2": 0.02, "r²SCAN+rVV10": -0.22, "optB88-vdW": 0.02, "RPBE": 0.76, "range": "0.98 eV, 384% of their mean size (0.24 eV without RPBE)", "signs": "differ, but only by RPBE's"}, "reaction_energy_eV": {"rev-vdW-DF2": -0.04, "r²SCAN+rVV10": -0.09, "optB88-vdW": -0.1, "RPBE": -0.22, "range": "0.18 eV, 160% of their mean size (0.06 eV without RPBE)", "signs": "agree"}, "rates": {"about": "By transition-state theory, at kT/h over the highest in free energy of the top and the two sides, with no tunnelling, diffusion or count of equivalent paths. Where two fragments meet, a constant is per site, and is to be multiplied by both coverages. The adsorbate's atoms vibrate harmonically on a rigid slab, with imaginary modes and those under 50 cm⁻¹ raised to that, which understates the entropy of what is loosely bound.", "°C": [200, 300, 400], "forward": {"rev-vdW-DF2_zero_point_change_to_the_top_eV": -0.22, "rev-vdW-DF2_prefactor_over_the_top_at_300_°C_per_s": "1.5e+14", "log10_rate_constant_per_s": {"rev-vdW-DF2": [7.8, 9.0, 9.9], "r²SCAN+rVV10": [6.1, 7.6, 8.7], "optB88-vdW": [8.4, 9.5, 10.3], "RPBE": [10.8, 11.5, 12.0], "range": [4.7, 3.9, 3.3], "range_without_RPBE": [2.3, 1.9, 1.6]}}, "backward": {"rev-vdW-DF2_zero_point_change_to_the_top_eV": -0.09, "rev-vdW-DF2_prefactor_over_the_top_at_300_°C_per_s": "1.4e+13", "log10_rate_constant_per_s": {"rev-vdW-DF2": [5.0, 6.5, 7.6], "r²SCAN+rVV10": [2.7, 4.6, 5.9], "optB88-vdW": [4.9, 6.4, 7.5], "RPBE": [6.2, 7.5, 8.4], "range": [3.5, 2.9, 2.5], "range_without_RPBE": [2.3, 1.9, 1.7]}}, "from_the_gas": {"about": "Of an ideal gas that is trapped at every collision, and then either leaves or takes this step, on 15 sites a nm².", "collisions_per_site_and_s_at_10_Pa": [13000.0, 11000.0, 11000.0], "log10_chance_per_collision": {"rev-vdW-DF2": [-2.5, -2.5, -2.5], "r²SCAN+rVV10": [-0.2, -0.6, -0.8], "optB88-vdW": [-2.4, -2.5, -2.5], "RPBE": [-10.3, -9.0, -8.1], "range": [10.1, 8.4, 7.3], "range_without_RPBE": [2.3, 1.9, 1.7]}}}, "in_rev-vdW-DF2": {"apart": {"CH2CNH*": "C to 1 Cu; C to 3 Cu; N to 2 Cu", "CH2CN*": "C to 1 Cu; N to 1 Cu", "H*": "H to 3 Cu"}, "along_the_path": {"before": {"eV_against_the_top_on_the_structures_mesh": -0.53, "parting_N5–H6_Å": 1.03, "bonded": "C to 1 Cu"}, "top": {"eV_against_the_top_on_the_structures_mesh": 0.0, "parting_N5–H6_Å": 1.46, "bonded": "C to 1 Cu"}, "after": {"eV_against_the_top_on_the_structures_mesh": -0.82, "parting_N5–H6_Å": 3.36, "bonded": "C to 1 Cu; N to 1 Cu; H to 3 Cu"}}, "at_the_top": {"bonds_to_the_slab_Å": {"C1–Cu(s)": [2.12]}, "own_bonds_Å": {"C1–H2": 1.1, "C1–H3": 1.1, "C1–C4": 1.39, "C4–N5": 1.19}, "bader_charge_e": -0.29, "bader_charges_e": {"C1": -0.09, "H2": 0.07, "H3": 0.07, "C4": 0.76, "N5": -1.16, "H6": 0.06}, "work_function_eV": {"clean": 5.02, "with_it": 4.99}, "d_band_centre_of_the_bonded_atoms_when_clean_eV": -2.44, "largest_move_of_a_slab_atom_Å": 0.18, "wavenumbers_cm-1": "1135i 57 88 93 202 301 367 469 487 622 731 861 1035 1043 1379 2040 3000 3062", "structure_Å": "C1 0.00 0.00 2.29; H2 -0.91 0.52 2.61; H3 0.01 -1.05 2.61; C4 1.17 0.69 2.58; N5 2.20 1.29 2.64; H6 2.69 1.57 1.28; Cu(s) 0.05 0.03 0.17"}}, "notes": ["In RPBE the reactant lies above the free molecule at this structure, so that method's rates here mean little.", "No barrier was sought between the gas and its adsorbed state."], "run_times": ["a search for a fragment's poses with the learned potential PET-MAD (70 atoms): 358 s on 16 vCPUs (AMD EPYC).", "a search for a step's saddles with the learned potential PET-MAD (70 atoms): 372 s on 16 vCPUs (Intel Xeon).", "rev-vdW-DF2 search for a saddle and its ends in our DFT code, with the learned potential PET-MAD choosing the steps (70 atoms): 1,770 s on 16 vCPUs (Intel Xeon).", "rev-vdW-DF2 relaxation of a slab in our DFT code (64 atoms): 33 s on 16 vCPUs (AMD EPYC).", "rev-vdW-DF2 single point on a slab in our DFT code, with a search for lower electronic states, 3 runs (64 to 70 atoms): 22 to 445 s each on 16 vCPUs (AMD EPYC).", "r²SCAN+rVV10 single point on a slab in our DFT code, with a search for lower electronic states, 2 runs (64 to 70 atoms): 210 to 428 s each on 16 vCPUs (AMD EPYC, Intel Xeon).", "optB88-vdW single point on a slab in our DFT code, with a search for lower electronic states, 2 runs (64 to 70 atoms): 73 to 111 s each on 16 vCPUs (Intel Xeon).", "RPBE single point on a slab in our DFT code, with a search for lower electronic states, 2 runs (64 to 70 atoms): 50 to 63 s each on 16 vCPUs (AMD EPYC).", "searches for saddles and their ends with a learned potential, and not DFT (70 atoms): 17 s on one shared H100.", "rev-vdW-DF2 force constants of an adsorbate by finite differences in our DFT code (70 atoms): 1,636 s on 16 vCPUs (Intel Xeon)."]}